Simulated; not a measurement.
{"formula": "Sr3Cu2Sc2O5S2", "space_group": "I4/mmm", "property": "relaxed structure and ground state", "method": {"name": "BLYP", "program": "dft", "in_general": "The crystal is relaxed with density functional theory in a plane-wave PAW code, using BLYP, a GGA functional, with spin. DFT starts from a learned potential's guess (PET-MAD or PET-OMat) where that lies near the starting structure, and from the starting structure too where the guess goes far. A few collinear magnetic orders are tried wherever a moment survives, and the relaxation keeps the starting symmetry unless such an order lowers it. All this is at 0 K, for perfectly ordered crystals, without zero-point energy, spin–orbit coupling, a Hubbard U or long-range dispersion forces."}, "values": {"volume_Å3_per_atom": 16.36, "density_g_per_cm3": 4.52, "formation_energy_eV_per_atom": -2.51, "band_gap_eV": 1.48, "least_direct_gap_eV": 1.48, "magnetic_order": "none"}, "structure": {"cell": {"a": 4.133, "c": 26.827}, "sites": [["Sr", "2a", 0, 0, 0], ["Sr", "4e", 0, 0, 0.1428], ["Cu", "4d", 0, 0.5, 0.25], ["Sc", "4e", 0, 0, 0.4253], ["O", "2b", 0, 0, 0.5], ["O", "8g", 0, 0.5, 0.0852], ["S", "4e", 0, 0, 0.3019]], "relaxed_in": "BLYP", "starting_structure": "a measured one from the Crystallography Open Database", "before_relaxation": {"space_group": "I4/mmm", "cell": {"a": 4.076, "c": 25.985}, "sites": [["Sr", "2a", 0, 0, 0], ["Sr", "4e", 0, 0, 0.1431], ["Cu", "4d", 0, 0.5, 0.25], ["Sc", "4e", 0, 0, 0.427], ["O", "2b", 0, 0, 0.5], ["O", "8g", 0, 0.5, 0.087], ["S", "4e", 0, 0, 0.305]]}}, "measured": ["Measured at an unlisted temperature: a = 4.076 Å and c = 25.985 Å (Otzschi et al., Journal of Low Temperature Physics 117, 729, 1999; COD 1521707). The relaxed volume is 6.2% larger. In the measured cell, the relaxed fractional coordinates put every atom within 0.09 Å of its measured place."], "notes_on_the_results": {"notes": ["Relaxed Sr₃Cu₂Sc₂O₅S₂: space group I4/mmm, 14 atoms in the primitive cell, 16.36 Å³ per atom, 4.52 g/cm³", "Neighbours: Sr1 has 12 O (4 at 2.92 and 8 at 3.08 Å) [SrO₁₂ cuboctahedron]. Sr2 has 4 O at 2.58 Å and 4 S at 3.28 Å. Cu has 4 S at 2.49 Å and 4 Cu at 2.92 Å [CuS₄ tetrahedron]. Sc has 5 O (1 at 2.00 and 4 at 2.09 Å) and 1 S at 3.31 Å [ScO₅ square pyramid]. O1 has 2 Sc at 2.00 Å (180° apart) and 4 Sr at 2.92 Å. O2 has 2 Sc at 2.09 Å (164° apart) and 4 Sr (2 at 2.58 and 2 at 3.08 Å). S has 4 Cu at 2.49 Å, 4 Sr at 3.28 Å and 1 Sc at 3.31 Å. The shortest Sr–Sc distance is 3.45 Å, Sr–Cu 3.54 Å and Sr–Sr 3.83 Å.", "Formation energy: −2.510 eV per atom, from fcc Sr (space group Fm-3m), fcc Cu (space group Fm-3m), hcp Sc (space group P6_3/mmc), O₂ molecules and orthorhombic S₈ (space group Fddd).", "Magnetism: no moments survive from a start with parallel spins.", "Band gap (BLYP): 1.48 eV, direct, at Γ."]}, "run_times": {"this_calculation": ["BLYP single point, 2 runs (14 atoms): 10 s (49 k-points, spin-polarised) and 14 s (243 k-points) on 4 vCPUs (Intel Xeon).", "BLYP relaxation (14 atoms, 49 k-points, 7 steps): 12 s on 4 vCPUs (Intel Xeon).", "BLYP single point with band energies, 2 runs (14 atoms, 49 k-points): 4 s (bands at 3 k-points) and 12 s (bands at 44 k-points) on 4 vCPUs.", "Together these used 3.5 vCPU-minutes."]}}